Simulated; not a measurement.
{"formula": "TiCoIrGa", "space_group": "F-43m", "property": "magnetic moments under pressure", "method": {"name": "r²SCAN, from cells of slightly less and more volume with the shape and atoms relaxed, at 0 K", "program": "dft", "known_error": "In our tests of r²SCAN on three strongly magnetic metals, the net moment's fall with pressure was within 12% of the measured one in two of them, but three times too small in YFe₂, and in 29 crystals whose d ln m/d ln V was 1 or more, another meta-GGA found no magnetic order in half, and typically differed by a factor of two in the rest."}, "notes": ["The values leave out spin–orbit coupling.", "The remaining notes are on the crystal's structure and ground state.", "r²SCAN can give a metal moments that are too large, or that the real one lacks, and can choose the wrong order."], "structure": {"cell": {"a": 6.004}, "sites": [["Ti", "4a", 0, 0, 0], ["Co", "4c", 0.25, 0.25, 0.25], ["Ir", "4d", 0.75, 0.75, 0.75], ["Ga", "4b", 0.5, 0.5, 0.5]], "relaxed_in": "r²SCAN", "starting_structure": "a calculated one from the Alexandria database"}, "values": {"log_moment_slope_with_log_volume": 1.15, "hydrostatic_bulk_modulus_GPa": 209}, "ground_state": {"method": "r²SCAN", "program": "dft", "energy_above_hull_meV_per_atom": 0, "magnetic_order": "antiferromagnetic"}, "notes_on_the_results": {"notes": ["With 2% less and more volume (steps of 0.02 in ln V), and the shape and atoms relaxed, in the same magnetic order, the pressure changes by +4.37 and −3.99 GPa, which is a bulk modulus of 209 GPa.", "The integral of the spin density's size, which is 0.47 μB per atom, changes by −2.31% when squeezed and by +2.29% when stretched, so d ln m/d ln V is 1.15.", "The remaining notes are on the crystal's structure and ground state.", "The crystal's relaxation began in space group I-4m2 with 4 atoms in the primitive cell, and ended within 0.03 Å of the higher symmetry of space group F-43m."]}, "run_times": {"this_property": ["r²SCAN relaxation in a fixed cell, 5 runs (8 atoms, 810 k-points, spin-polarised, 1 step): 13 to 20 s each on 16 vCPUs (AMD EPYC), summing to 85 s."]}}